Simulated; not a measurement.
{"formula": "Sr(HSeO3)2", "space_group": "P-1", "property": "relaxed structure and formation energy", "method": {"name": "r²SCAN+rVV10", "program": "dft", "known_error": "On layered crystals in our tests, it missed measured formation enthalpies by 0.08 eV per atom and volumes by 1.9% on average. Its competing phases and elements may have used any of our builds. Put on one zero, their energies agreed within 0.13 meV per atom in nine of ten, but about one magnetic run in fifty ended in another state."}, "notes": ["A learned potential took the relaxation's first steps, and DFT finished it. No distortion of lower symmetry was looked for, except any that an order of spins or orbitals brings, so the crystal may be unstable against one.", "The hull is built from a list of measured and predicted phases of these elements, in the same method. Most of those were relaxed by a learned potential and then loosely by DFT, which in a few left the potential's cell as it was.", "A label such as H1 counts that element's sites, in the structure's order.", "Our list of phases has no other structure of this formula, so none was compared.", "The gap in r²SCAN+rVV10 is typically 20 to 30% too narrow, by our tests."], "structure": {"cell": {"a": 5.866, "b": 7.249, "c": 7.609, "alpha": 96.45, "beta": 104.37, "gamma": 106.39}, "sites": [["Sr", "2i", 0.166, 0.2817, 0.4469], ["H", "2i", 0.2461, 0.0359, 0.9465], ["H", "2i", 0.4385, 0.0454, 0.6909], ["Se", "2i", 0.1494, 0.7583, 0.2256], ["Se", "2i", 0.4272, 0.7013, 0.8617], ["O", "2i", 0.0516, 0.5579, 0.311], ["O", "2i", 0.0624, 0.9169, 0.3476], ["O", "2i", 0.2591, 0.1329, 0.0545], ["O", "2i", 0.2811, 0.8588, 0.7821], ["O", "2i", 0.4726, 0.5853, 0.6798], ["O", "2i", 0.4794, 0.8291, 0.3431]], "relaxed_in": "r²SCAN+rVV10", "before_relaxation": {"source": "a calculated one from the Materials Project", "space_group": "P-1", "cell": {"a": 5.994, "b": 7.362, "c": 7.95, "alpha": 97.21, "beta": 104.05, "gamma": 106.3}, "sites": [["Sr", "2i", 0.1669, 0.2793, 0.4465], ["H", "2i", 0.2478, 0.0406, 0.9532], ["H", "2i", 0.4447, 0.0532, 0.6997], ["Se", "2i", 0.1454, 0.7525, 0.2305], ["Se", "2i", 0.4243, 0.7034, 0.8527], ["O", "2i", 0.0502, 0.5541, 0.3156], ["O", "2i", 0.06, 0.9135, 0.3506], ["O", "2i", 0.2596, 0.1362, 0.0593], ["O", "2i", 0.2845, 0.8666, 0.782], ["O", "2i", 0.4712, 0.5887, 0.6738], ["O", "2i", 0.4762, 0.8241, 0.3371]]}}, "values": {"formation_energy_eV_per_atom": -1.479, "energy_above_hull_meV_per_atom": 0, "cohesive_energy_eV_per_atom": 4.13, "band_gap_eV": 4.74, "gap_is_direct": false, "least_direct_gap_eV": 4.82, "density_g_per_cm3": 3.87, "volume_Å3_per_atom": 13.4, "magnetic_order": "none", "dimensions_of_bonding": 2, "is_polar": false, "nearest_neighbours_Å": {"H–O": 0.99, "Se–O": 1.66, "Sr–O": 2.52}, "neighbours": {"Sr": "9 O (8 at 2.52 to 2.81 and 1 at 3.28 Å)", "H1": "1 O at 0.99 Å, facing 1 O at 1.78 Å (O–H···O 168°)", "H2": "1 O at 1.00 Å, facing 1 O at 1.73 Å (O–H···O 168°)", "Se1 and Se2": "3 O at 1.66 to 1.81 Å [SeO₃ trigonal pyramid]", "O1, O2 and O5": "1 Se at 1.66 to 1.67 Å and 2 Sr at 2.52 to 2.81 Å", "O3": "1 H at 0.99 Å, 1 Se at 1.80 Å and 1 Sr at 3.28 Å", "O4": "1 Se at 1.69 Å and 1 Sr at 2.60 Å", "O6": "1 H at 1.00 Å, 1 Se at 1.81 Å and 1 Sr at 2.67 Å"}, "shortest_distances_of_other_pairs_Å": {"Sr–Se": 3.44}, "lowest_mixture_of_other_formulas": [{"formula": "SrSe2O5", "space_group": "P-1", "share_of_atoms": 0.727, "formation_energy_eV_per_atom": -1.631, "structure_is_from": "the Materials Project"}, {"formula": "H2O", "space_group": "R-3", "share_of_atoms": 0.273, "formation_energy_eV_per_atom": -1.067, "structure_is_from": "the Materials Project"}], "energy_above_that_mixture_meV_per_atom": -1}, "notes_on_the_results": {"notes": ["Through its 9 O, Sr shares edges with 3 Sr and 2 Se, and corners with 5 Se. Through its 3 O, Se1 shares an edge with 1 Sr, and corners with 3 Sr. Through its 3 O, Se2 shares an edge with 1 Sr, and corners with 2 Sr.", "The strongest bonds, judged by their lengths, form layers, and the shortest contact between those is H–O at 1.78 Å. Between atoms other than H it is O–O at 2.76 Å.", "The formation energy is relative to fcc Sr (ferromagnetic in r²SCAN+rVV10, unlike the real metal; the moments lower that metal by about 8 meV per Sr atom), H₂ molecules, trigonal Se and O₂ molecules.", "No moments survive from a start with parallel spins.", "The band gap is indirect, from Γ to a point near k = (−0.38, 0.61, 0.24). The least direct gap lies at a point near k = (−0.02, 0.13, 0.05). Here k is in the reciprocal axes of the conventional cell."]}, "run_times": {"relaxation_and_ground_state": ["The learned potential PET-MAD, first guess at the structure, which DFT may not use (22 atoms): 22 s on 4 vCPUs (Intel Xeon).", "r²SCAN+rVV10 single point (22 atoms, 36 k-points, spin-polarised): 10 s on 16 vCPUs (AMD EPYC).", "r²SCAN+rVV10 relaxation, 2 runs (22 atoms): 15 s (140 k-points, 2 steps) and 21 s (36 k-points, 13 steps) on 16 vCPUs (AMD EPYC).", "r²SCAN+rVV10 single point with band energies, 3 runs (22 atoms, 36 k-points): from 8 s (bands at 30 k-points) to 15 s (bands at 155 k-points) on 16 vCPUs (AMD EPYC), summing to 35 s.", "Together these used 23 vCPU-minutes."]}}